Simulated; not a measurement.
{"material": "amorphous SiZnO₃ on GaN", "family": "amorphous insulators on GaN and silicon carbide", "design": {"channel": "GaN", "host": "Zn", "guest": "Si", "share": 0.5, "nitrogen": 0}, "what": "one periodic stack of amorphous SiZnO₃ and GaN(0001), with two interfaces", "formula": "Ga120Zn26H18N120O87Si26", "method": "Quenched from the melt with the learned potential PET-MAD, and partly relaxed in r²SCAN with the channel's inner planes held. The barriers use this stack's line-up, HSE06 edges for the channel, and dielectric-dependent PBE0 edges for the vibrating glass. The channel is two mirrored halves, whose backs are capped with hydrogen and face each other across a gap.", "check_against_measurements": {"summary": "Barriers for holes were compared with 18 photoemission values from three groups, mostly of simple oxides on GaN. A change of insulator within one group's values was 0.63 eV off, against 1.03 eV for predicting no change, but among the metal oxides alone it was hardly better than predicting no change. Barriers for electrons failed the same check (1.6 eV off, no better than no change), and oxynitrides, the interface's own dipole and the other properties are unchecked.", "properties": {"barrier for holes": {"bar": "missed, with an error in a change of 0.63 eV, where 0.5 was allowed and predicting no change gives 1.03", "least_change_taken_as_resolved": "0.65 eV"}}, "failed": {"barrier for electrons": "an error in a change of 1.63 eV, against a bar of 0.50 and 1.60 for predicting no change"}}, "known_limit": "Against 12 measured cases on GaN and SiC, ten of this method's conduction edges were within about 0.8 eV, as often high as low. MgO's was about 3 eV too low, and that of an oxide of Al and Ti 1.5 eV too high. So a change in the barrier for electrons between insulators was no better than predicting none.", "caveats": ["By our own rule, a cell is partly crystallised if its cations' strongest Bragg peak is over half a perfect crystal's. Glassy ones have 0.15 to 0.4 of it, and some lie between.", "The hybrid's gaps of these glasses can miss those of real films by about 2 eV either way. Silica's is 9.9 eV against a measured 8.9 (Afanas'ev and Stesmans, 2000), and MgO's barriers on GaN are 2.3 eV for holes and 0.1 for electrons, against a measured 1.2 and 2.8 (Supardan and colleagues, 2019)."], "against_photoemission": "This very pair wasn't compared. In the check's SiO₂ on GaN, the barrier for holes is within 0.1 eV of the median of 2 series of measurements (whose values span 1.2 eV). In the check's ZnO on GaN, the barrier for holes is 0.71 eV below one group's measured value. This design may miss by another amount.", "quench_ps": 13.8, "partly_crystallised": false, "strongest_bragg_peak_of_the_cations": 0.208, "barriers_ev": {"electrons": 0.58, "holes": 2.673}, "r2scan_gap_at_one_k_point_ev": 2.08, "largest_force_left_ev_angstrom": 0.084, "structure_from_learned_potential": {"lattice_angstrom": [[9.567, 5.524, 0.0], [-9.567, 5.524, 0.0], [0.0, 0.0, 48.57]], "sites_fractional": [["Ga", 0.0032, 0.4963, 0.5782], ["Ga", 0.1651, 0.8314, 0.5797], ["Ga", 0.0033, 0.0093, 0.5795], ["Ga", 0.1743, 0.3363, 0.5753], ["Ga", 0.3346, 0.6671, 0.5791], ["Ga", 0.3302, 0.1651, 0.5752], ["Ga", 0.5019, 0.4987, 0.5784], ["Ga", 0.6716, 0.8361, 0.5783], ["Ga", 0.4983, 0.0002, 0.578], ["Ga", 0.6596, 0.3274, 0.5788], ["Ga", 0.8339, 0.6679, 0.5721], ["Ga", 0.8314, 0.1659, 0.5764], ["N", 0.1664, 0.6651, 0.5653], ["N", 0.3281, 0.9935, 0.5638], ["N", 0.1661, 0.1656, 0.5626], ["N", 0.3408, 0.5063, 0.5642], ["N", 0.5029, 0.8344, 0.5659], ["N", 0.4995, 0.3344, 0.5636], ["N", 0.6673, 0.6679, 0.564], ["N", 0.8353, 0.001, 0.5644], ["N", 0.665, 0.1661, 0.5637], ["N", 0.8323, 0.4975, 0.5662], ["N", 0.9999, 0.8383, 0.5656], ["N", 0.0029, 0.3316, 0.5636], ["Ga", 0.1671, 0.6668, 0.525], ["Ga", 0.3326, 0.9986, 0.5243], ["Ga", 0.1663, 0.1661, 0.5235], ["Ga", 0.3349, 0.5015, 0.5244], ["Ga", 0.5003, 0.8337, 0.5251], ["Ga", 0.5001, 0.3338, 0.5241], ["Ga", 0.6651, 0.6668, 0.5238], ["Ga", 0.8341, 0.0001, 0.5246], ["Ga", 0.666, 0.1662, 0.5242], ["Ga", 0.8329, 0.4977, 0.5244], ["Ga", 0.0023, 0.8364, 0.5245], ["Ga", 0.0004, 0.3328, 0.524], ["N", 0.0, 0.5, 0.511], ["N", 0.1667, 0.8333, 0.511], ["N", 0.0, 0.0, 0.511], ["N", 0.1667, 0.3333, 0.511], ["N", 0.3333, 0.6667, 0.511], ["N", 0.3333, 0.1667, 0.511], ["N", 0.5, 0.5, 0.511], ["N", 0.6667, 0.8333, 0.511], ["N", 0.5, 0.0, 0.511], ["N", 0.6667, 0.3333, 0.511], ["N", 0.8333, 0.6667, 0.511], ["N", 0.8333, 0.1667, 0.511], ["Ga", 0.0, 0.5, 0.4707], ["Ga", 0.1667, 0.8333, 0.4707], ["Ga", 0.0, 0.0, 0.4707], ["Ga", 0.1667, 0.3333, 0.4707], ["Ga", 0.3333, 0.6667, 0.4707], ["Ga", 0.3333, 0.1667, 0.4707], ["Ga", 0.5, 0.5, 0.4707], ["Ga", 0.6667, 0.8333, 0.4707], ["Ga", 0.5, 0.0, 0.4707], ["Ga", 0.6667, 0.3333, 0.4707], ["Ga", 0.8333, 0.6667, 0.4707], ["Ga", 0.8333, 0.1667, 0.4707], ["N", 0.1667, 0.6667, 0.4576], ["N", 0.3333, 1.0, 0.4576], ["N", 0.1667, 0.1667, 0.4576], ["N", 0.3333, 0.5, 0.4576], ["N", 0.5, 0.8333, 0.4576], ["N", 0.5, 0.3333, 0.4576], ["N", 0.6667, 0.6667, 0.4576], ["N", 0.8333, 1.0, 0.4576], ["N", 0.6667, 0.1667, 0.4576], ["N", 0.8333, 0.5, 0.4576], ["N", 0.0, 0.8333, 0.4576], ["N", 1.0, 0.3333, 0.4576], ["Ga", 0.1667, 0.6667, 0.4173], ["Ga", 0.3333, 1.0, 0.4173], ["Ga", 0.1667, 0.1667, 0.4173], ["Ga", 0.3333, 0.5, 0.4173], ["Ga", 0.5, 0.8333, 0.4173], ["Ga", 0.5, 0.3333, 0.4173], ["Ga", 0.6667, 0.6667, 0.4173], ["Ga", 0.8333, 1.0, 0.4173], ["Ga", 0.6667, 0.1667, 0.4173], ["Ga", 0.8333, 0.5, 0.4173], ["Ga", 0.0, 0.8333, 0.4173], ["Ga", 1.0, 0.3333, 0.4173], ["N", 0.0, 0.5, 0.4041], ["N", 0.1667, 0.8333, 0.4041], ["N", 0.0, 0.0, 0.4041], ["N", 0.1667, 0.3333, 0.4041], ["N", 0.3333, 0.6667, 0.4041], ["N", 0.3333, 0.1667, 0.4041], ["N", 0.5, 0.5, 0.4041], ["N", 0.6667, 0.8333, 0.4041], ["N", 0.5, 0.0, 0.4041], ["N", 0.6667, 0.3333, 0.4041], ["N", 0.8333, 0.6667, 0.4041], ["N", 0.8333, 0.1667, 0.4041], ["Ga", 0.0, 0.5, 0.3638], ["Ga", 0.1667, 0.8333, 0.3638], ["Ga", 0.0, 0.0, 0.3638], ["Ga", 0.1667, 0.3333, 0.3638], ["Ga", 0.3333, 0.6667, 0.3638], ["Ga", 0.3333, 0.1667, 0.3638], ["Ga", 0.5, 0.5, 0.3638], ["Ga", 0.6667, 0.8333, 0.3638], ["Ga", 0.5, 0.0, 0.3638], ["Ga", 0.6667, 0.3333, 0.3638], ["Ga", 0.8333, 0.6667, 0.3638], ["Ga", 0.8333, 0.1667, 0.3638], ["N", 0.1667, 0.6667, 0.3506], ["N", 0.3333, 1.0, 0.3506], ["N", 0.1667, 0.1667, 0.3506], ["N", 0.3333, 0.5, 0.3506], ["N", 0.5, 0.8333, 0.3506], ["N", 0.5, 0.3333, 0.3506], ["N", 0.6667, 0.6667, 0.3506], ["N", 0.8333, 1.0, 0.3506], ["N", 0.6667, 0.1667, 0.3506], ["N", 0.8333, 0.5, 0.3506], ["N", 0.0, 0.8333, 0.3506], ["N", 1.0, 0.3333, 0.3506], ["H", 0.3333, 1.0, 0.3296], ["H", 0.1667, 0.1667, 0.3296], ["H", 0.3333, 0.5, 0.3296], ["H", 0.5, 0.8333, 0.3296], ["H", 0.6667, 0.6667, 0.3296], ["H", 0.6667, 0.1667, 0.3296], ["H", 0.8333, 0.5, 0.3296], ["H", 0.0, 0.8333, 0.3296], ["H", 1.0, 0.3333, 0.3296], ["Ga", 0.004, 0.5013, 0.9997], ["Ga", 0.1675, 0.8341, 0.0011], ["Ga", 0.999, 0.9989, 0.0013], ["Ga", 0.1691, 0.3312, 0.9991], ["Ga", 0.3299, 0.6692, 0.9999], ["Ga", 0.3347, 0.1621, 0.9983], ["Ga", 0.4979, 0.4984, 0.0002], ["Ga", 0.6687, 0.8329, 0.9996], ["Ga", 0.5062, 0.0019, 0.9998], ["Ga", 0.6667, 0.3293, 0.9988], ["Ga", 0.8307, 0.6645, 0.0012], ["Ga", 0.8343, 0.1661, 0.0002], ["N", 0.1656, 0.6682, 0.0145], ["N", 0.337, 0.9981, 0.0132], ["N", 0.1697, 0.1655, 0.0128], ["N", 0.3324, 0.5016, 0.0125], ["N", 0.5009, 0.8319, 0.0125], ["N", 0.4991, 0.3312, 0.012], ["N", 0.6656, 0.6644, 0.014], ["N", 0.8321, 0.999, 0.0137], ["N", 0.6682, 0.1666, 0.0145], ["N", 0.8339, 0.4981, 0.0122], ["N", 0.9979, 0.8305, 0.0136], ["N", 0.0038, 0.334, 0.0124], ["Ga", 0.1666, 0.6669, 0.0538], ["Ga", 0.3344, 0.0001, 0.0532], ["Ga", 0.1678, 0.1669, 0.053], ["Ga", 0.3332, 0.5004, 0.0529], ["Ga", 0.5003, 0.8334, 0.0529], ["Ga", 0.5, 0.3326, 0.0526], ["Ga", 0.6665, 0.6666, 0.0536], ["Ga", 0.8327, 0.9999, 0.0535], ["Ga", 0.6668, 0.1666, 0.0536], ["Ga", 0.8333, 0.4991, 0.0529], ["Ga", 0.9997, 0.8328, 0.0537], ["Ga", 0.0007, 0.3334, 0.0529], ["N", 0.0, 0.5, 0.0667], ["N", 0.1667, 0.8333, 0.0667], ["N", 0.0, 0.0, 0.0667], ["N", 0.1667, 0.3333, 0.0667], ["N", 0.3333, 0.6667, 0.0667], ["N", 0.3333, 0.1667, 0.0667], ["N", 0.5, 0.5, 0.0667], ["N", 0.6667, 0.8333, 0.0667], ["N", 0.5, 0.0, 0.0667], ["N", 0.6667, 0.3333, 0.0667], ["N", 0.8333, 0.6667, 0.0667], ["N", 0.8333, 0.1667, 0.0667], ["Ga", 0.0, 0.5, 0.1069], ["Ga", 0.1667, 0.8333, 0.1069], ["Ga", 0.0, 0.0, 0.1069], ["Ga", 0.1667, 0.3333, 0.1069], ["Ga", 0.3333, 0.6667, 0.1069], ["Ga", 0.3333, 0.1667, 0.1069], ["Ga", 0.5, 0.5, 0.1069], ["Ga", 0.6667, 0.8333, 0.1069], ["Ga", 0.5, 0.0, 0.1069], ["Ga", 0.6667, 0.3333, 0.1069], ["Ga", 0.8333, 0.6667, 0.1069], ["Ga", 0.8333, 0.1667, 0.1069], ["N", 0.1667, 0.6667, 0.1201], ["N", 0.3333, 1.0, 0.1201], ["N", 0.1667, 0.1667, 0.1201], ["N", 0.3333, 0.5, 0.1201], ["N", 0.5, 0.8333, 0.1201], ["N", 0.5, 0.3333, 0.1201], ["N", 0.6667, 0.6667, 0.1201], ["N", 0.8333, 1.0, 0.1201], ["N", 0.6667, 0.1667, 0.1201], ["N", 0.8333, 0.5, 0.1201], ["N", 0.0, 0.8333, 0.1201], ["N", 1.0, 0.3333, 0.1201], ["Ga", 0.1667, 0.6667, 0.1604], ["Ga", 0.3333, 1.0, 0.1604], ["Ga", 0.1667, 0.1667, 0.1604], ["Ga", 0.3333, 0.5, 0.1604], ["Ga", 0.5, 0.8333, 0.1604], ["Ga", 0.5, 0.3333, 0.1604], ["Ga", 0.6667, 0.6667, 0.1604], ["Ga", 0.8333, 1.0, 0.1604], ["Ga", 0.6667, 0.1667, 0.1604], ["Ga", 0.8333, 0.5, 0.1604], ["Ga", 0.0, 0.8333, 0.1604], ["Ga", 1.0, 0.3333, 0.1604], ["N", 0.0, 0.5, 0.1736], ["N", 0.1667, 0.8333, 0.1736], ["N", 0.0, 0.0, 0.1736], ["N", 0.1667, 0.3333, 0.1736], ["N", 0.3333, 0.6667, 0.1736], ["N", 0.3333, 0.1667, 0.1736], ["N", 0.5, 0.5, 0.1736], ["N", 0.6667, 0.8333, 0.1736], ["N", 0.5, 0.0, 0.1736], ["N", 0.6667, 0.3333, 0.1736], ["N", 0.8333, 0.6667, 0.1736], ["N", 0.8333, 0.1667, 0.1736], ["Ga", 0.0, 0.5, 0.2139], ["Ga", 0.1667, 0.8333, 0.2139], ["Ga", 0.0, 0.0, 0.2139], ["Ga", 0.1667, 0.3333, 0.2139], ["Ga", 0.3333, 0.6667, 0.2139], ["Ga", 0.3333, 0.1667, 0.2139], ["Ga", 0.5, 0.5, 0.2139], ["Ga", 0.6667, 0.8333, 0.2139], ["Ga", 0.5, 0.0, 0.2139], ["Ga", 0.6667, 0.3333, 0.2139], ["Ga", 0.8333, 0.6667, 0.2139], ["Ga", 0.8333, 0.1667, 0.2139], ["N", 0.1667, 0.6667, 0.2271], ["N", 0.3333, 1.0, 0.2271], ["N", 0.1667, 0.1667, 0.2271], ["N", 0.3333, 0.5, 0.2271], ["N", 0.5, 0.8333, 0.2271], ["N", 0.5, 0.3333, 0.2271], ["N", 0.6667, 0.6667, 0.2271], ["N", 0.8333, 1.0, 0.2271], ["N", 0.6667, 0.1667, 0.2271], ["N", 0.8333, 0.5, 0.2271], ["N", 0.0, 0.8333, 0.2271], ["N", 1.0, 0.3333, 0.2271], ["H", 0.3333, 1.0, 0.2481], ["H", 0.1667, 0.1667, 0.2481], ["H", 0.3333, 0.5, 0.2481], ["H", 0.5, 0.8333, 0.2481], ["H", 0.6667, 0.6667, 0.2481], ["H", 0.6667, 0.1667, 0.2481], ["H", 0.8333, 0.5, 0.2481], ["H", 0.0, 0.8333, 0.2481], ["H", 1.0, 0.3333, 0.2481], ["Zn", 0.2018, 0.5337, 0.7298], ["Zn", 0.7688, 0.2552, 0.6949], ["O", 0.6257, 0.6422, 0.9182], ["O", 0.4757, 0.0131, 0.6149], ["O", 0.8773, 0.1771, 0.7743], ["O", 0.6898, 0.1718, 0.9175], ["Zn", 0.6848, 0.8623, 0.7834], ["Si", 0.7793, 0.9667, 0.6991], ["O", 0.4498, 0.236, 0.7525], ["Si", 0.0367, 0.2961, 0.7751], ["O", 0.788, 0.9585, 0.6657], ["O", 0.0884, 0.95, 0.8137], ["O", 0.4154, 0.6105, 0.7338], ["O", 0.3462, 0.5996, 0.6695], ["O", 0.9266, 0.6424, 0.7859], ["O", 0.5226, 0.5224, 0.9624], ["O", 0.6172, 0.2892, 0.6153], ["O", 0.3449, 0.2064, 0.7029], ["O", 0.3373, 0.946, 0.9215], ["O", 0.5754, 0.5236, 0.7232], ["O", 0.6004, 0.3873, 0.7984], ["O", 0.125, 0.4009, 0.8597], ["O", 0.4008, 0.8832, 0.8242], ["Si", 0.3672, 0.723, 0.6467], ["O", 0.4822, 0.4144, 0.6658], ["O", 0.6389, 0.6794, 0.6593], ["Si", 0.2529, 0.9901, 0.9431], ["O", 0.3701, 0.9958, 0.7246], ["Zn", 0.4411, 0.9449, 0.7872], ["Zn", 0.183, 0.4234, 0.67], ["O", 0.1074, 0.6678, 0.9181], ["Zn", 0.3048, 0.2833, 0.7603], ["O", 0.596, 0.234, 0.7102], ["O", 0.2722, 0.3509, 0.9085], ["O", 0.3152, 0.1088, 0.8458], ["O", 0.0697, 0.0849, 0.8567], ["O", 0.0357, 0.2744, 0.647], ["Si", 0.2051, 0.434, 0.8303], ["O", 0.3037, 0.6929, 0.9629], ["O", 0.5465, 0.0163, 0.962], ["Zn", 0.9444, 0.8486, 0.882], ["Si", 0.663, 0.7618, 0.8396], ["O", 0.4451, 0.1608, 0.6579], ["Si", 0.0045, 0.0115, 0.9328], ["O", 0.9833, 0.9926, 0.9647], ["O", 0.8226, 0.1713, 0.963], ["O", 0.1435, 0.0058, 0.9225], ["Si", 0.1259, 0.78, 0.6479], ["O", 0.1007, 0.3366, 0.8058], ["Si", 0.6061, 0.5277, 0.6452], ["O", 0.5711, 0.9134, 0.763], ["O", 0.8415, 0.338, 0.6573], ["Si", 0.5962, 0.2894, 0.7739], ["O", 0.7362, 0.3824, 0.7552], ["Zn", 0.2177, 0.8265, 0.8922], ["O", 0.1525, 0.853, 0.9631], ["Si", 0.1501, 0.0026, 0.8438], ["O", 0.531, 0.8395, 0.6506], ["Zn", 0.7471, 0.6078, 0.7937], ["O", 0.0312, 0.0625, 0.6162], ["Si", 0.9189, 0.3057, 0.631], ["O", 0.8198, 0.1697, 0.6139], ["Zn", 0.875, 0.0371, 0.8497], ["O", 0.0173, 0.6187, 0.6589], ["Zn", 0.7111, 0.1103, 0.7549], ["O", 0.3374, 0.1549, 0.6123], ["O", 0.7478, 0.5224, 0.6509], ["O", 0.6061, 0.1015, 0.8655], ["O", 0.2766, 0.7941, 0.6556], ["O", 0.9325, 0.9928, 0.7103], ["Si", 0.5247, 0.5758, 0.7504], ["O", 0.5124, 0.7422, 0.8482], ["Zn", 0.0387, 0.9017, 0.6986], ["Si", 0.1737, 0.5927, 0.9397], ["O", 0.3222, 0.6319, 0.9179], ["O", 0.7174, 0.8396, 0.6147], ["O", 0.2704, 0.7341, 0.7257], ["Zn", 0.4431, 0.8513, 0.9355], ["Zn", 0.6931, 0.4487, 0.7204], ["O", 0.5753, 0.9082, 0.9048], ["Si", 0.8643, 0.4975, 0.6655], ["O", 0.2012, 0.3376, 0.9618], ["O", 0.3343, 0.6589, 0.6164], ["Zn", 0.4227, 0.5266, 0.9243], ["O", 0.8826, 0.8818, 0.9156], ["Si", 0.6707, 0.0685, 0.8919], ["O", 0.4291, 0.4627, 0.7739], ["Si", 0.4403, 0.1612, 0.7212], ["Zn", 0.0311, 0.1908, 0.7189], ["Zn", 0.4744, 0.8124, 0.7303], ["O", 0.6349, 0.831, 0.7088], ["O", 0.9915, 0.4501, 0.6146], ["O", 0.809, 0.6574, 0.961], ["Zn", 0.9303, 0.4981, 0.768], ["O", 0.8131, 0.0745, 0.8818], ["Zn", 0.1917, 0.5436, 0.8872], ["Si", 0.143, 0.3136, 0.9309], ["O", 0.0367, 0.5455, 0.9628], ["Si", 0.6728, 0.8356, 0.6457], ["O", 0.7503, 0.9025, 0.8199], ["O", 0.5841, 0.1423, 0.7805], ["O", 0.1084, 0.7862, 0.6151], ["Si", 0.2343, 0.8512, 0.7371], ["O", 0.061, 0.442, 0.7603], ["O", 0.1044, 0.8674, 0.8654], ["O", 0.5619, 0.5207, 0.6142], ["Si", 0.3728, 0.246, 0.6697], ["O", 0.6697, 0.2984, 0.9621], ["O", 0.6397, 0.625, 0.823], ["Zn", 0.9843, 0.6786, 0.9468], ["O", 0.6687, 0.8008, 0.9623], ["O", 0.7847, 0.1097, 0.7123], ["O", 0.2791, 0.5987, 0.8212], ["Si", 0.4723, 0.151, 0.6246], ["Si", 0.1305, 0.2075, 0.6309], ["O", 0.763, 0.7978, 0.866], ["O", 0.3171, 0.3821, 0.8365], ["O", 0.6635, 0.6953, 0.7663], ["Si", 0.3674, 0.7412, 0.8403], ["Zn", 0.4428, 0.0527, 0.8503], ["O", 0.0928, 0.4275, 0.925], ["O", 0.3368, 0.1279, 0.9614], ["Zn", 0.0877, 0.8175, 0.7912], ["O", 0.2243, 0.3373, 0.6112], ["O", 0.8409, 0.4669, 0.6983], ["O", 0.2554, 0.8646, 0.7707], ["Zn", 0.201, 0.2678, 0.8726], ["O", 0.0873, 0.8352, 0.7298], ["O", 0.115, 0.374, 0.706], ["O", 0.0953, 0.8874, 0.6641], ["Si", 0.6658, 0.661, 0.951], ["Zn", 0.5114, 0.6279, 0.6938], ["O", 0.2208, 0.2158, 0.6588], ["O", 0.0238, 0.1591, 0.9221], ["Zn", 0.4744, 0.4412, 0.8148], ["Si", 0.6847, 0.1687, 0.9508], ["O", 0.273, 0.7244, 0.8667], ["Zn", 0.6933, 0.8316, 0.9031], ["O", 0.1213, 0.2355, 0.7564]]}, "structure_after_r2scan": {"lattice_angstrom": [[9.567, 5.524, 0.0], [-9.567, 5.524, 0.0], [0.0, 0.0, 48.57]], "sites_fractional": [["Ga", 0.003, 0.4967, 0.5784], ["Ga", 0.1645, 0.8316, 0.5796], ["Ga", 0.003, 0.0096, 0.5794], ["Ga", 0.1739, 0.3366, 0.5756], ["Ga", 0.3345, 0.6676, 0.5792], ["Ga", 0.3305, 0.1655, 0.5752], ["Ga", 0.5025, 0.4992, 0.5782], ["Ga", 0.671, 0.8361, 0.5782], ["Ga", 0.4976, 0.0005, 0.5782], ["Ga", 0.6597, 0.3277, 0.5786], ["Ga", 0.8341, 0.6685, 0.5723], ["Ga", 0.8308, 0.1664, 0.5764], ["N", 0.1663, 0.6655, 0.5655], ["N", 0.3282, 0.9942, 0.564], ["N", 0.1665, 0.1666, 0.5628], ["N", 0.3405, 0.5063, 0.5645], ["N", 0.5024, 0.8349, 0.566], ["N", 0.4999, 0.3349, 0.5636], ["N", 0.6673, 0.6683, 0.5641], ["N", 0.835, 0.0016, 0.5646], ["N", 0.6645, 0.1661, 0.5638], ["N", 0.8326, 0.4979, 0.5664], ["N", 0.0001, 0.8389, 0.5656], ["N", 0.0026, 0.3321, 0.5638], ["Ga", 0.1671, 0.6668, 0.525], ["Ga", 0.3327, 0.9987, 0.5243], ["Ga", 0.1664, 0.1663, 0.5236], ["Ga", 0.3348, 0.5015, 0.5244], ["Ga", 0.5002, 0.8338, 0.5251], ["Ga", 0.5001, 0.3339, 0.5241], ["Ga", 0.6652, 0.6669, 0.5237], ["Ga", 0.8341, 0.0004, 0.5245], ["Ga", 0.6658, 0.1662, 0.5242], ["Ga", 0.833, 0.4978, 0.5244], ["Ga", 0.0022, 0.8365, 0.5244], ["Ga", 0.0004, 0.3328, 0.5241], ["N", 0.0, 0.5, 0.511], ["N", 0.1667, 0.8333, 0.511], ["N", 0.0, 0.0, 0.511], ["N", 0.1667, 0.3333, 0.511], ["N", 0.3333, 0.6667, 0.511], ["N", 0.3333, 0.1667, 0.511], ["N", 0.5, 0.5, 0.511], ["N", 0.6667, 0.8333, 0.511], ["N", 0.5, 0.0, 0.511], ["N", 0.6667, 0.3333, 0.511], ["N", 0.8333, 0.6667, 0.511], ["N", 0.8333, 0.1667, 0.511], ["Ga", 0.0, 0.5, 0.4707], ["Ga", 0.1667, 0.8333, 0.4707], ["Ga", 0.0, 0.0, 0.4707], ["Ga", 0.1667, 0.3333, 0.4707], ["Ga", 0.3333, 0.6667, 0.4707], ["Ga", 0.3333, 0.1667, 0.4707], ["Ga", 0.5, 0.5, 0.4707], ["Ga", 0.6667, 0.8333, 0.4707], ["Ga", 0.5, 0.0, 0.4707], ["Ga", 0.6667, 0.3333, 0.4707], ["Ga", 0.8333, 0.6667, 0.4707], ["Ga", 0.8333, 0.1667, 0.4707], ["N", 0.1667, 0.6667, 0.4576], ["N", 0.3333, 1.0, 0.4576], ["N", 0.1667, 0.1667, 0.4576], ["N", 0.3333, 0.5, 0.4576], ["N", 0.5, 0.8333, 0.4576], ["N", 0.5, 0.3333, 0.4576], ["N", 0.6667, 0.6667, 0.4576], ["N", 0.8333, 1.0, 0.4576], ["N", 0.6667, 0.1667, 0.4576], ["N", 0.8333, 0.5, 0.4576], ["N", 0.0, 0.8333, 0.4576], ["N", 1.0, 0.3333, 0.4576], ["Ga", 0.1667, 0.6667, 0.4173], ["Ga", 0.3333, 1.0, 0.4173], ["Ga", 0.1667, 0.1667, 0.4173], ["Ga", 0.3333, 0.5, 0.4173], ["Ga", 0.5, 0.8333, 0.4173], ["Ga", 0.5, 0.3333, 0.4173], ["Ga", 0.6667, 0.6667, 0.4173], ["Ga", 0.8333, 1.0, 0.4173], ["Ga", 0.6667, 0.1667, 0.4173], ["Ga", 0.8333, 0.5, 0.4173], ["Ga", 0.0, 0.8333, 0.4173], ["Ga", 1.0, 0.3333, 0.4173], ["N", 0.0, 0.5, 0.4041], ["N", 0.1667, 0.8333, 0.4041], ["N", 0.0, 0.0, 0.4041], ["N", 0.1667, 0.3333, 0.4041], ["N", 0.3333, 0.6667, 0.4041], ["N", 0.3333, 0.1667, 0.4041], ["N", 0.5, 0.5, 0.4041], ["N", 0.6667, 0.8333, 0.4041], ["N", 0.5, 0.0, 0.4041], ["N", 0.6667, 0.3333, 0.4041], ["N", 0.8333, 0.6667, 0.4041], ["N", 0.8333, 0.1667, 0.4041], ["Ga", 0.0, 0.5, 0.3638], ["Ga", 0.1667, 0.8333, 0.3638], ["Ga", 0.0, 0.0, 0.3638], ["Ga", 0.1667, 0.3333, 0.3638], ["Ga", 0.3333, 0.6667, 0.3638], ["Ga", 0.3333, 0.1667, 0.3638], ["Ga", 0.5, 0.5, 0.3638], ["Ga", 0.6667, 0.8333, 0.3638], ["Ga", 0.5, 0.0, 0.3638], ["Ga", 0.6667, 0.3333, 0.3638], ["Ga", 0.8333, 0.6667, 0.3638], ["Ga", 0.8333, 0.1667, 0.3638], ["N", 0.1667, 0.6667, 0.3506], ["N", 0.3333, 1.0, 0.3506], ["N", 0.1667, 0.1667, 0.3506], ["N", 0.3333, 0.5, 0.3506], ["N", 0.5, 0.8333, 0.3506], ["N", 0.5, 0.3333, 0.3506], ["N", 0.6667, 0.6667, 0.3506], ["N", 0.8333, 1.0, 0.3506], ["N", 0.6667, 0.1667, 0.3506], ["N", 0.8333, 0.5, 0.3506], ["N", 0.0, 0.8333, 0.3506], ["N", 1.0, 0.3333, 0.3506], ["H", 0.3333, 1.0, 0.3296], ["H", 0.1667, 0.1667, 0.3296], ["H", 0.3333, 0.5, 0.3296], ["H", 0.5, 0.8333, 0.3296], ["H", 0.6667, 0.6667, 0.3296], ["H", 0.6667, 0.1667, 0.3296], ["H", 0.8333, 0.5, 0.3296], ["H", 0.0, 0.8333, 0.3296], ["H", 1.0, 0.3333, 0.3296], ["Ga", 0.0034, 0.5025, 0.9998], ["Ga", 0.1668, 0.8352, 0.0011], ["Ga", 0.9982, 0.9998, 0.0012], ["Ga", 0.168, 0.3317, 0.9992], ["Ga", 0.329, 0.6699, 0.9999], ["Ga", 0.3341, 0.1625, 0.9987], ["Ga", 0.4969, 0.4987, 0.0005], ["Ga", 0.6677, 0.8334, 0.9998], ["Ga", 0.506, 0.0028, 0.0002], ["Ga", 0.6663, 0.3301, 0.9992], ["Ga", 0.8297, 0.6652, 0.0013], ["Ga", 0.834, 0.1672, 0.0005], ["N", 0.1654, 0.6694, 0.0144], ["N", 0.3366, 0.9986, 0.0133], ["N", 0.1691, 0.1662, 0.0128], ["N", 0.3317, 0.5022, 0.0124], ["N", 0.5002, 0.8323, 0.0125], ["N", 0.4986, 0.3318, 0.0121], ["N", 0.6648, 0.665, 0.014], ["N", 0.8315, 0.9995, 0.0137], ["N", 0.668, 0.1674, 0.0147], ["N", 0.8335, 0.4993, 0.0123], ["N", 0.9971, 0.8315, 0.0135], ["N", 0.0034, 0.3353, 0.0125], ["Ga", 0.1666, 0.6671, 0.0538], ["Ga", 0.3343, 0.0001, 0.0533], ["Ga", 0.1676, 0.167, 0.0531], ["Ga", 0.3329, 0.5005, 0.053], ["Ga", 0.5001, 0.8334, 0.053], ["Ga", 0.4999, 0.3327, 0.0527], ["Ga", 0.6664, 0.6667, 0.0537], ["Ga", 0.8326, 0.9999, 0.0535], ["Ga", 0.6667, 0.1667, 0.0538], ["Ga", 0.8333, 0.4994, 0.053], ["Ga", 0.9996, 0.833, 0.0536], ["Ga", 0.0007, 0.3337, 0.053], ["N", 0.0, 0.5, 0.0667], ["N", 0.1667, 0.8333, 0.0667], ["N", 0.0, 0.0, 0.0667], ["N", 0.1667, 0.3333, 0.0667], ["N", 0.3333, 0.6667, 0.0667], ["N", 0.3333, 0.1667, 0.0667], ["N", 0.5, 0.5, 0.0667], ["N", 0.6667, 0.8333, 0.0667], ["N", 0.5, 0.0, 0.0667], ["N", 0.6667, 0.3333, 0.0667], ["N", 0.8333, 0.6667, 0.0667], ["N", 0.8333, 0.1667, 0.0667], ["Ga", 0.0, 0.5, 0.1069], ["Ga", 0.1667, 0.8333, 0.1069], ["Ga", 0.0, 0.0, 0.1069], ["Ga", 0.1667, 0.3333, 0.1069], ["Ga", 0.3333, 0.6667, 0.1069], ["Ga", 0.3333, 0.1667, 0.1069], ["Ga", 0.5, 0.5, 0.1069], ["Ga", 0.6667, 0.8333, 0.1069], ["Ga", 0.5, 0.0, 0.1069], ["Ga", 0.6667, 0.3333, 0.1069], ["Ga", 0.8333, 0.6667, 0.1069], ["Ga", 0.8333, 0.1667, 0.1069], ["N", 0.1667, 0.6667, 0.1201], ["N", 0.3333, 1.0, 0.1201], ["N", 0.1667, 0.1667, 0.1201], ["N", 0.3333, 0.5, 0.1201], ["N", 0.5, 0.8333, 0.1201], ["N", 0.5, 0.3333, 0.1201], ["N", 0.6667, 0.6667, 0.1201], ["N", 0.8333, 1.0, 0.1201], ["N", 0.6667, 0.1667, 0.1201], ["N", 0.8333, 0.5, 0.1201], ["N", 0.0, 0.8333, 0.1201], ["N", 1.0, 0.3333, 0.1201], ["Ga", 0.1667, 0.6667, 0.1604], ["Ga", 0.3333, 1.0, 0.1604], ["Ga", 0.1667, 0.1667, 0.1604], ["Ga", 0.3333, 0.5, 0.1604], ["Ga", 0.5, 0.8333, 0.1604], ["Ga", 0.5, 0.3333, 0.1604], ["Ga", 0.6667, 0.6667, 0.1604], ["Ga", 0.8333, 1.0, 0.1604], ["Ga", 0.6667, 0.1667, 0.1604], ["Ga", 0.8333, 0.5, 0.1604], ["Ga", 0.0, 0.8333, 0.1604], ["Ga", 1.0, 0.3333, 0.1604], ["N", 0.0, 0.5, 0.1736], ["N", 0.1667, 0.8333, 0.1736], ["N", 0.0, 0.0, 0.1736], ["N", 0.1667, 0.3333, 0.1736], ["N", 0.3333, 0.6667, 0.1736], ["N", 0.3333, 0.1667, 0.1736], ["N", 0.5, 0.5, 0.1736], ["N", 0.6667, 0.8333, 0.1736], ["N", 0.5, 0.0, 0.1736], ["N", 0.6667, 0.3333, 0.1736], ["N", 0.8333, 0.6667, 0.1736], ["N", 0.8333, 0.1667, 0.1736], ["Ga", 0.0, 0.5, 0.2139], ["Ga", 0.1667, 0.8333, 0.2139], ["Ga", 0.0, 0.0, 0.2139], ["Ga", 0.1667, 0.3333, 0.2139], ["Ga", 0.3333, 0.6667, 0.2139], ["Ga", 0.3333, 0.1667, 0.2139], ["Ga", 0.5, 0.5, 0.2139], ["Ga", 0.6667, 0.8333, 0.2139], ["Ga", 0.5, 0.0, 0.2139], ["Ga", 0.6667, 0.3333, 0.2139], ["Ga", 0.8333, 0.6667, 0.2139], ["Ga", 0.8333, 0.1667, 0.2139], ["N", 0.1667, 0.6667, 0.2271], ["N", 0.3333, 1.0, 0.2271], ["N", 0.1667, 0.1667, 0.2271], ["N", 0.3333, 0.5, 0.2271], ["N", 0.5, 0.8333, 0.2271], ["N", 0.5, 0.3333, 0.2271], ["N", 0.6667, 0.6667, 0.2271], ["N", 0.8333, 1.0, 0.2271], ["N", 0.6667, 0.1667, 0.2271], ["N", 0.8333, 0.5, 0.2271], ["N", 0.0, 0.8333, 0.2271], ["N", 1.0, 0.3333, 0.2271], ["H", 0.3333, 1.0, 0.2481], ["H", 0.1667, 0.1667, 0.2481], ["H", 0.3333, 0.5, 0.2481], ["H", 0.5, 0.8333, 0.2481], ["H", 0.6667, 0.6667, 0.2481], ["H", 0.6667, 0.1667, 0.2481], ["H", 0.8333, 0.5, 0.2481], ["H", 0.0, 0.8333, 0.2481], ["H", 1.0, 0.3333, 0.2481], ["Zn", 0.1972, 0.5348, 0.73], ["Zn", 0.7615, 0.254, 0.6943], ["O", 0.6208, 0.6429, 0.9183], ["O", 0.4745, 0.0146, 0.6153], ["O", 0.8707, 0.1795, 0.7751], ["O", 0.6916, 0.1745, 0.918], ["Zn", 0.6745, 0.8574, 0.7836], ["Si", 0.7746, 0.9674, 0.6992], ["O", 0.4449, 0.2355, 0.7523], ["Si", 0.0316, 0.2947, 0.7752], ["O", 0.784, 0.9576, 0.6658], ["O", 0.0374, 0.9179, 0.8151], ["O", 0.4096, 0.6108, 0.734], ["O", 0.3429, 0.6001, 0.6698], ["O", 0.9178, 0.64, 0.784], ["O", 0.5188, 0.5223, 0.9624], ["O", 0.6187, 0.291, 0.6154], ["O", 0.3394, 0.205, 0.7027], ["O", 0.3344, 0.9473, 0.922], ["O", 0.569, 0.5223, 0.7233], ["O", 0.5945, 0.3856, 0.7984], ["O", 0.1191, 0.4004, 0.8594], ["O", 0.4057, 0.879, 0.8233], ["Si", 0.3642, 0.7234, 0.647], ["O", 0.4755, 0.4144, 0.6662], ["O", 0.6345, 0.6795, 0.6596], ["Si", 0.2489, 0.9913, 0.9433], ["O", 0.3685, 0.997, 0.7248], ["Zn", 0.4346, 0.9443, 0.7866], ["Zn", 0.1819, 0.4222, 0.6697], ["O", 0.1053, 0.6711, 0.918], ["Zn", 0.2976, 0.2815, 0.7601], ["O", 0.5917, 0.2358, 0.7098], ["O", 0.2653, 0.3517, 0.9086], ["O", 0.2971, 0.0876, 0.8348], ["O", 0.0675, 0.0887, 0.8551], ["O", 0.0295, 0.2719, 0.6478], ["Si", 0.2014, 0.4314, 0.8303], ["O", 0.3018, 0.6933, 0.9627], ["O", 0.5464, 0.0187, 0.9623], ["Zn", 0.9395, 0.8463, 0.882], ["Si", 0.6575, 0.7596, 0.8399], ["O", 0.4442, 0.1632, 0.6579], ["Si", 0.0011, 0.0139, 0.9327], ["O", 0.9798, 0.996, 0.9646], ["O", 0.8224, 0.1741, 0.9635], ["O", 0.141, 0.0095, 0.9227], ["Si", 0.1258, 0.7845, 0.6481], ["O", 0.0984, 0.3341, 0.8057], ["Si", 0.6005, 0.5272, 0.6454], ["O", 0.5647, 0.9122, 0.7626], ["O", 0.8417, 0.3423, 0.6577], ["Si", 0.5899, 0.2875, 0.7739], ["O", 0.7292, 0.379, 0.755], ["Zn", 0.2197, 0.8306, 0.8922], ["O", 0.1484, 0.854, 0.9631], ["Si", 0.1334, 0.9942, 0.8414], ["O", 0.5274, 0.8405, 0.6516], ["Zn", 0.7416, 0.6063, 0.794], ["O", 0.0279, 0.0608, 0.6163], ["Si", 0.9176, 0.3084, 0.6313], ["O", 0.8189, 0.1729, 0.614], ["Zn", 0.871, 0.0375, 0.849], ["O", 0.0107, 0.6261, 0.6593], ["Zn", 0.7057, 0.1082, 0.7551], ["O", 0.339, 0.16, 0.6124], ["O", 0.7406, 0.5205, 0.6521], ["O", 0.5675, 0.1013, 0.8702], ["O", 0.2727, 0.7924, 0.6566], ["O", 0.9278, 0.9944, 0.7103], ["Si", 0.5171, 0.5734, 0.7504], ["O", 0.5059, 0.7347, 0.8495], ["Zn", 0.0364, 0.9073, 0.6982], ["Si", 0.1704, 0.5948, 0.9395], ["O", 0.3169, 0.6317, 0.9174], ["O", 0.7113, 0.8391, 0.6148], ["O", 0.2625, 0.7349, 0.727], ["Zn", 0.4411, 0.8538, 0.9361], ["Zn", 0.6881, 0.4489, 0.7203], ["O", 0.5729, 0.9103, 0.9052], ["Si", 0.8611, 0.5002, 0.666], ["O", 0.194, 0.3391, 0.9616], ["O", 0.3333, 0.661, 0.6166], ["Zn", 0.4173, 0.527, 0.9248], ["O", 0.8793, 0.8844, 0.9153], ["Si", 0.6574, 0.0704, 0.8918], ["O", 0.4211, 0.4597, 0.7738], ["Si", 0.4363, 0.1621, 0.721], ["Zn", 0.0262, 0.1922, 0.7187], ["Zn", 0.4681, 0.8123, 0.7298], ["O", 0.631, 0.8317, 0.7091], ["O", 0.9935, 0.4537, 0.6152], ["O", 0.8055, 0.6581, 0.961], ["Zn", 0.9239, 0.4945, 0.7673], ["O", 0.7959, 0.0839, 0.8777], ["Zn", 0.1855, 0.5441, 0.8869], ["Si", 0.1354, 0.3147, 0.9309], ["O", 0.0352, 0.5491, 0.9629], ["Si", 0.668, 0.8352, 0.6459], ["O", 0.7374, 0.8992, 0.82], ["O", 0.5784, 0.1411, 0.7809], ["O", 0.111, 0.7916, 0.6154], ["Si", 0.2296, 0.8555, 0.7374], ["O", 0.0571, 0.4408, 0.7604], ["O", 0.1056, 0.8765, 0.8661], ["O", 0.5575, 0.5197, 0.6145], ["Si", 0.368, 0.2451, 0.6694], ["O", 0.669, 0.3004, 0.9625], ["O", 0.6354, 0.6223, 0.8236], ["Zn", 0.9803, 0.6797, 0.9465], ["O", 0.6643, 0.8001, 0.9624], ["O", 0.7794, 0.1103, 0.7122], ["O", 0.2762, 0.5957, 0.8211], ["Si", 0.4728, 0.1539, 0.6246], ["Si", 0.1238, 0.206, 0.6312], ["O", 0.7604, 0.8006, 0.8662], ["O", 0.3128, 0.3794, 0.8371], ["O", 0.6546, 0.6918, 0.7667], ["Si", 0.3647, 0.7376, 0.8403], ["Zn", 0.4279, 0.0446, 0.8468], ["O", 0.0863, 0.4291, 0.9248], ["O", 0.3331, 0.1278, 0.9618], ["Zn", 0.0747, 0.8193, 0.7894], ["O", 0.2167, 0.3374, 0.6119], ["O", 0.839, 0.4689, 0.6989], ["O", 0.248, 0.871, 0.771], ["Zn", 0.189, 0.2665, 0.8733], ["O", 0.085, 0.8458, 0.7302], ["O", 0.1177, 0.3757, 0.7061], ["O", 0.1017, 0.896, 0.6645], ["Si", 0.6618, 0.6608, 0.951], ["Zn", 0.507, 0.6273, 0.694], ["O", 0.2153, 0.2146, 0.659], ["O", 0.0174, 0.1599, 0.9215], ["Zn", 0.4697, 0.4377, 0.8153], ["Si", 0.6845, 0.1709, 0.9511], ["O", 0.2679, 0.7252, 0.866], ["Zn", 0.6877, 0.8315, 0.9034], ["O", 0.1128, 0.2304, 0.7565]]}, "definitions": "The barrier for holes is the channel's valence edge less the insulator's, and that for electrons is the insulator's conduction edge less the channel's. By our own rule, the glass's valence edge passes over one filled level for every 20 anions, which in oxides usually puts it 0.2 to 0.7 eV under the highest, and with nitrogen can put it further. Its conduction edge passes over up to as many empty levels that are spread over fewer than ten atoms.", "run_times": ["r²SCAN and HSE06 on the channel's crystal (4 atoms): 11 s on 16 vCPUs (Intel Xeon).", "melt, quench and vibrations of the glass with PET-MAD, 6 runs (125 atoms): 3,108 to 3,259 s each on 4 vCPUs (AMD EPYC).", "r²SCAN relaxation of the glass in the DFT code, 6 runs (125 atoms): 172 to 608 s each on 16 vCPUs (AMD EPYC, Intel Xeon).", "levels of the glass in the DFT code, once with HSE06 and twice with dielectric-dependent PBE0, 6 runs (125 atoms): 510 to 662 s each on 16 vCPUs (AMD EPYC, Intel Xeon).", "melt and quench of the insulator on the channel with PET-MAD, 10 runs (307 atoms): 1,429 to 1,799 s each on 16 vCPUs (AMD EPYC).", "r²SCAN relaxation of the stack in the DFT code, 10 runs (397 atoms): 340 to 1,220 s each on 16 vCPUs (Intel Xeon)."]}